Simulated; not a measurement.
{"material": "amorphous Sn₄₈In₃₈Ge₁₄ oxide", "family": "amorphous oxide semiconductors", "design": {"base": "Sn", "second": "In", "second_percent": 38, "third": "Ge", "third_percent": 14, "fourth": null, "fourth_percent": 0}, "nominal_atomic_percent": {"Ge": 4.98, "In": 13.52, "O": 64.41, "Sn": 17.08}, "method": "One cell of this glass, which learned potentials quenched from the melt and DFT then relaxed. One cell's values scatter about the glass's. Springs kept the hot anions from pairing. So fast a quench leaves more disorder than a real glass has, and the composition may really crystallise or unmix. VASP then calculated the cells in r²SCAN+rVV10 at one k-point, without spin. A cell counts as relaxed if no force is over 0.15 eV/Å. A learned potential proposes how the ions follow a strain or a field, and directions in which it slides are pinned. That can leave one cell's modulus a fifth too high. The moduli are Voigt's averages, an upper bound. Neighbours are counted within 1.32 times the cation's usual distance to its three nearest anions, and their means are over the cations. The mean bond length averages each kind of bond's median. The formation energy is from the elements' crystals and molecules, whose runs had their own cutoff and k-meshes, with no correction. The electrons' responses are plain r²SCAN's. The spectrum is of independent electrons on a finer mesh, with the empty bands raised by HSE06's shift. Tauc's line is fitted where α is 30,000 to 200,000 per cm, and no gap is given where it ends well below the cells' lowest transitions. The index is at 633 nm, from ε∞ in a finite field, with that spectrum's dispersion.", "check_against_measurements": {"summary": "Against measurements on dense films and bulk glasses of oxides and oxynitrides, this method's mean error, and its root-mean-square error in a change, were: density 1% low and 5% (45 cases); Young's modulus 18% low and 21% (29 cases); index 1% high and 3% (34 cases); dielectric constant κ 3% low and 37% (76 cases); Tauc gap 13% low and 23% (31 cases, and 1 with no value). Over amorphous materials of all sorts, they were 1% high and 2% for 50 bond lengths, and 1% high and 13% for 53 coordination numbers. No formation energy or thermal conductivity was compared.", "properties": {"density": {"bar": "met", "least_change_taken_as_resolved": "12%"}, "Young's modulus": {"bar": "missed, with an error in a change of 21% (23% among films), against a bar of 11% and 64% for predicting no change", "least_change_taken_as_resolved": "26%"}, "refractive index": {"bar": "missed, with an error in a change of 4.1% among films, against a bar of 3.5% and 19% for predicting no change", "least_change_taken_as_resolved": "7%"}, "dielectric constant κ": {"bar": "missed, with an error in a change of 37% (45% among films), against a bar of 15% and 90% for predicting no change", "least_change_taken_as_resolved": "57%"}, "mean bond length": {"bar": "missed, with an error in a change of 2.7% among films, against a bar of 2% and 22% for predicting no change", "least_change_taken_as_resolved": "4%"}, "mean coordination number": {"bar": "missed, with an error in a change of 13% (15% among films), against a bar of 10% and 69% for predicting no change", "least_change_taken_as_resolved": "17%"}}}, "atoms_in_the_cell": {"Ge": 5, "In": 14, "O": 65, "Sn": 17}, "density_g_per_cm3": 6.383, "youngs_modulus_gpa": 114.777, "mean_coordination": 5.528, "mean_bond_length_angstrom": 2.07, "formation_energy_ev_per_atom": -1.768, "bulk_modulus_gpa": 113.528, "shear_modulus_gpa": 43.101, "failures": [], "structure_from_the_learned_potential": {"cubic_cell_side_angstrom": 10.953, "positions_angstrom": {"Ge": [[3.682, 4.151, 5.452], [5.08, 8.079, 6.925], [7.447, 5.563, 10.854], [8.911, 4.533, 2.93], [0.395, 2.971, 2.989]], "In": [[10.637, 4.333, 10.745], [1.642, 1.173, 0.31], [2.958, 6.756, 9.077], [10.855, 9.188, 5.681], [9.988, 10.33, 2.539], [2.401, 8.314, 1.436], [2.046, 3.493, 8.451], [2.012, 0.577, 4.923], [3.139, 10.521, 8.188], [3.364, 3.309, 2.558], [4.238, 6.991, 3.825], [6.607, 8.286, 1.893], [8.19, 3.173, 8.379], [5.485, 2.292, 10.608]], "O": [[1.473, 4.396, 2.985], [5.449, 1.424, 1.651], [6.295, 1.596, 4.688], [4.05, 4.963, 9.509], [0.574, 10.104, 3.95], [8.792, 8.966, 5.113], [3.212, 2.749, 4.552], [9.946, 4.137, 7.605], [2.017, 8.613, 9.227], [0.475, 1.901, 4.503], [6.743, 7.619, 6.784], [8.686, 4.359, 10.115], [9.792, 10.782, 6.749], [10.312, 10.126, 9.539], [1.367, 5.515, 8.446], [2.124, 7.419, 3.267], [7.064, 4.387, 6.893], [6.281, 4.222, 0.316], [6.115, 6.689, 0.603], [5.837, 9.7, 0.491], [0.153, 6.363, 0.068], [8.033, 5.248, 4.406], [10.67, 0.62, 0.906], [4.566, 0.552, 9.546], [6.815, 5.968, 9.075], [3.727, 3.772, 7.184], [10.23, 7.546, 8.432], [10.119, 3.521, 1.716], [8.898, 6.548, 6.718], [0.921, 2.175, 7.149], [6.369, 7.385, 3.805], [8.215, 0.192, 1.392], [9.961, 3.65, 4.072], [0.68, 4.706, 5.755], [4.378, 8.508, 2.302], [1.799, 0.76, 9.234], [8.789, 0.593, 3.877], [4.73, 9.08, 8.344], [3.138, 6.798, 0.202], [1.233, 3.132, 10.297], [7.56, 3.213, 3.061], [4.409, 8.696, 5.441], [0.242, 8.702, 1.034], [8.527, 2.244, 6.174], [3.656, 0.458, 6.328], [6.117, 3.024, 8.778], [2.999, 5.736, 5.087], [4.361, 6.549, 7.445], [6.175, 10.328, 3.277], [2.788, 10.389, 0.915], [8.705, 8.564, 2.213], [8.543, 7.109, 10.564], [0.57, 7.257, 5.776], [1.687, 1.973, 2.215], [8.371, 5.592, 1.593], [7.683, 9.275, 8.932], [7.26, 0.93, 9.904], [6.485, 10.469, 6.445], [9.727, 1.747, 9.106], [5.305, 4.574, 4.995], [1.33, 10.3, 6.876], [10.249, 6.168, 3.176], [3.79, 3.287, 0.558], [3.637, 0.095, 3.657], [4.222, 5.264, 2.519]], "Sn": [[0.214, 8.336, 9.971], [5.442, 4.77, 8.046], [6.997, 3.526, 5.083], [7.856, 7.179, 5.092], [8.178, 0.122, 5.694], [5.065, 10.767, 5.059], [0.133, 0.528, 8.116], [6.097, 10.24, 9.539], [7.154, 1.191, 2.779], [9.104, 0.51, 10.588], [1.112, 5.994, 4.189], [4.535, 10.528, 1.885], [4.538, 5.325, 0.56], [10.806, 5.96, 7.179], [9.789, 7.11, 1.425], [10.476, 3.034, 5.948], [8.121, 7.41, 8.479]]}}, "structure_relaxed_by_dft": {"cubic_cell_side_angstrom": 10.937, "positions_angstrom": {"Ge": [[3.66, 4.139, 5.445], [5.08, 8.068, 6.905], [7.421, 5.556, 10.835], [8.891, 4.518, 2.911], [0.386, 2.956, 2.985]], "In": [[10.606, 4.321, 10.701], [1.656, 1.184, 0.316], [2.958, 6.747, 9.058], [10.867, 9.168, 5.696], [9.988, 10.324, 2.545], [2.394, 8.304, 1.435], [2.06, 3.476, 8.455], [2.018, 0.599, 4.919], [3.135, 10.499, 8.179], [3.366, 3.277, 2.56], [4.235, 6.974, 3.816], [6.595, 8.272, 1.886], [8.167, 3.149, 8.362], [5.462, 2.29, 10.584]], "O": [[1.476, 4.378, 2.988], [5.426, 1.43, 1.651], [6.248, 1.616, 4.669], [4.041, 4.95, 9.493], [0.583, 10.087, 3.959], [8.797, 8.954, 5.109], [3.191, 2.722, 4.557], [9.929, 4.128, 7.606], [2.024, 8.61, 9.202], [0.458, 1.883, 4.504], [6.751, 7.62, 6.763], [8.65, 4.347, 10.093], [9.781, 10.753, 6.77], [10.301, 10.115, 9.542], [1.366, 5.503, 8.44], [2.12, 7.4, 3.254], [7.054, 4.391, 6.873], [6.256, 4.206, 0.315], [6.089, 6.681, 0.596], [5.836, 9.693, 0.484], [0.15, 6.354, 0.058], [8.012, 5.239, 4.39], [10.66, 0.637, 0.914], [4.56, 0.556, 9.526], [6.795, 5.974, 9.055], [3.719, 3.767, 7.176], [10.232, 7.557, 8.396], [10.098, 3.516, 1.703], [8.892, 6.518, 6.704], [0.923, 2.172, 7.141], [6.359, 7.37, 3.8], [8.201, 0.211, 1.395], [9.94, 3.652, 4.073], [0.693, 4.684, 5.751], [4.37, 8.493, 2.295], [1.81, 0.765, 9.229], [8.771, 0.594, 3.876], [4.733, 9.06, 8.337], [3.119, 6.788, 0.2], [1.227, 3.128, 10.287], [7.544, 3.203, 3.038], [4.401, 8.695, 5.427], [0.243, 8.7, 1.038], [8.506, 2.229, 6.168], [3.659, 0.47, 6.335], [6.091, 3.008, 8.745], [2.993, 5.731, 5.078], [4.355, 6.537, 7.421], [6.174, 10.31, 3.281], [2.782, 10.375, 0.909], [8.69, 8.559, 2.214], [8.535, 7.11, 10.536], [0.573, 7.236, 5.766], [1.687, 1.949, 2.231], [8.354, 5.591, 1.578], [7.683, 9.268, 8.916], [7.258, 0.94, 9.88], [6.482, 10.476, 6.454], [9.722, 1.76, 9.108], [5.287, 4.555, 4.972], [1.341, 10.279, 6.884], [10.228, 6.163, 3.169], [3.753, 3.265, 0.546], [3.631, 0.098, 3.652], [4.217, 5.237, 2.518]], "Sn": [[0.221, 8.325, 9.956], [5.433, 4.766, 8.026], [6.984, 3.525, 5.069], [7.862, 7.167, 5.071], [8.187, 0.097, 5.692], [5.06, 10.772, 5.058], [0.143, 0.535, 8.118], [6.095, 10.232, 9.518], [7.132, 1.191, 2.778], [9.097, 0.517, 10.579], [1.107, 5.982, 4.181], [4.526, 10.509, 1.884], [4.514, 5.311, 0.56], [10.799, 5.941, 7.168], [9.774, 7.107, 1.422], [10.454, 3.025, 5.943], [8.121, 7.403, 8.458]]}}, "run_times": ["melt and quench on the learned potential PET-MAD-S 1.6 (with VASP's single points, to correct its pressure), 6 runs (96 to 104 atoms): 3,172 to 5,656 s each on 16 vCPUs (AMD EPYC).", "r²SCAN+rVV10 relaxation in VASP, 6 runs (96 to 104 atoms): 998 to 4,001 s each on 16 vCPUs (AMD EPYC).", "r²SCAN response to a field in VASP, 4 runs (101 to 104 atoms): 1,519 to 3,379 s each on 16 vCPUs (AMD EPYC, Intel Xeon).", "r²SCAN+rVV10 force constants in VASP, 4 runs (101 to 104 atoms): 1,543 to 2,937 s each on 16 vCPUs (AMD EPYC).", "r²SCAN+rVV10 elastic constants in VASP, 6 runs (96 to 104 atoms): 2,434 to 5,927 s each on 16 vCPUs (AMD EPYC, Intel Xeon).", "HSE06 levels in VASP, 4 runs (101 to 104 atoms): 253 to 790 s each on 16 vCPUs (AMD EPYC, Intel Xeon).", "r²SCAN optical spectrum in VASP, 4 runs (101 to 104 atoms): 1,381 to 2,230 s each on 16 vCPUs (AMD EPYC)."]}